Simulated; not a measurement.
{"series": "Mg on La's site in different crystals", "what_changes": "the host, in order of its band gap", "about": "These values are gathered from the members' own records, and the series may have further members that aren't given here. A pair of members is compared in the methods that have both. The methods disagree on it if two put it in opposite orders, each by more than any stated margin, and it's otherwise too close to tell if one is within that margin. Signs are counted likewise. A percentage is null where the mean size is within the margin. Agreement between methods doesn't show that they're right.", "quantities": [{"quantity": "the donor level, at which it stops being positive, in eV below the conduction-band bottom", "methods_and_checks": ["Each member is one guest atom in a supercell at one k-point, corrected for the cell's size, and usually by a larger cell in r²SCAN, which in narrow gaps has four. With VASP its structures were searched for in PBEsol and relaxed in r²SCAN, with rVV10 where that is named. The hybrids HSE06 and DD-RSH-CAM, in our DFT code, start mainly from those and from each other's, and r²SCAN's levels are set against HSE06's band edges, so the three aren't independent. Spin–orbit coupling is left out. Where an element has several sites, members may be on different ones. A value that isn't settled is left out, and the members' own records have further doubts. On 104 measured levels r²SCAN was 14% of the gap off on average, which passed our mark. It missed on 3d metals on a site and in Ge. On 105 measured levels HSE06 was 13% of the gap off on average, which passed our mark. It missed on 3d metals on a site, on interstitials and in Ge. On 98 measured levels DD-RSH-CAM was 16% of the gap off on average, which passed our mark. It missed on 3d metals on a site, on interstitials, in Ge, on single acceptors, on interstitial hydrogen and on 3d metals. The tests of the method as it's run here weren't blind: the calculation, and our rules for which values count, were refined after results on those cases had been seen, though nothing was fitted to them. In earlier blind tests against measurement, all three passed our mark on hydrogen and missed it on single donors, and r²SCAN passed it on 3d metals and missed it on single acceptors. A level in the gap is never negative, so the tally of signs says nothing here."], "members": [{"member": "La2O3 (Ia-3)", "note": "It is (+1/−1) in each method.", "r²SCAN": 3.76, "HSE06": 3.64, "DD-RSH-CAM": 3.91}, {"member": "La2O3 (P-3m1)", "note": "It is (+1/−1) in each method.", "r²SCAN": 4.08, "HSE06": 3.91, "DD-RSH-CAM": 4.14}, {"member": "LaAlO3 (R-3c)", "note": "It is (+1/−1) in HSE06 and DD-RSH-CAM. It isn't settled in r²SCAN. It has no larger supercell.", "HSE06": 4.75, "DD-RSH-CAM": 4.91}], "agreement": {"margin": 0.05, "all methods": {"on_each_member's_sign": {"agree": 3, "disagree": 0}, "on_each_pair's_order": {"agree": 3, "disagree": 0}}, "DD-RSH-CAM against HSE06": {"on_each_member's_sign": {"agree": 3, "disagree": 0}, "on_each_pair's_order": {"agree": 3, "disagree": 0}, "mean_difference": 0.22, "mean_absolute_difference_as_percent_of_the_mean_size": 5.4, "mean_absolute_difference_in_changes_between_members_as_percent_of_their_mean_size": 9.9}, "r²SCAN against HSE06": {"on_each_member's_sign": {"agree": 2, "disagree": 0}, "on_each_pair's_order": {"agree": 1, "disagree": 0}, "mean_difference": 0.145, "mean_absolute_difference_as_percent_of_the_mean_size": 3.8, "mean_absolute_difference_in_changes_between_members_as_percent_of_their_mean_size": 18.5}}}, {"quantity": "the acceptor level, at which it turns negative, in eV above the valence-band top", "methods_and_checks": ["Each member is one guest atom in a supercell at one k-point, corrected for the cell's size, and usually by a larger cell in r²SCAN, which in narrow gaps has four. With VASP its structures were searched for in PBEsol and relaxed in r²SCAN, with rVV10 where that is named. The hybrids HSE06 and DD-RSH-CAM, in our DFT code, start mainly from those and from each other's, and r²SCAN's levels are set against HSE06's band edges, so the three aren't independent. Spin–orbit coupling is left out. Where an element has several sites, members may be on different ones. A value that isn't settled is left out, and the members' own records have further doubts. On 104 measured levels r²SCAN was 14% of the gap off on average, which passed our mark. It missed on 3d metals on a site and in Ge. On 105 measured levels HSE06 was 13% of the gap off on average, which passed our mark. It missed on 3d metals on a site, on interstitials and in Ge. On 98 measured levels DD-RSH-CAM was 16% of the gap off on average, which passed our mark. It missed on 3d metals on a site, on interstitials, in Ge, on single acceptors, on interstitial hydrogen and on 3d metals. The tests of the method as it's run here weren't blind: the calculation, and our rules for which values count, were refined after results on those cases had been seen, though nothing was fitted to them. In earlier blind tests against measurement, all three passed our mark on hydrogen and missed it on single donors, and r²SCAN passed it on 3d metals and missed it on single acceptors. A level in the gap is never negative, so the tally of signs says nothing here."], "members": [{"member": "La2O3 (Ia-3)", "note": "It is (+1/−1) in each method.", "r²SCAN": 1.17, "HSE06": 1.3, "DD-RSH-CAM": 2.31}, {"member": "La2O3 (P-3m1)", "note": "It is (+1/−1) in each method.", "r²SCAN": 1.2, "HSE06": 1.33, "DD-RSH-CAM": 2.09}, {"member": "LaAlO3 (R-3c)", "note": "It is (+1/−1) in HSE06 and DD-RSH-CAM. It rests on a trapped carrier's orbital in r²SCAN. It has no larger supercell.", "r²SCAN": 0.77, "HSE06": 0.73, "DD-RSH-CAM": 1.51}], "agreement": {"margin": 0.05, "all methods": {"on_each_member's_sign": {"agree": 3, "disagree": 0}, "on_each_pair's_order": {"agree": 2, "disagree": 0, "too_close_to_tell": 1}}, "HSE06 against r²SCAN": {"on_each_member's_sign": {"agree": 3, "disagree": 0}, "on_each_pair's_order": {"agree": 2, "disagree": 0, "too_close_to_tell": 1}, "mean_difference": 0.0733, "mean_absolute_difference_as_percent_of_the_mean_size": 9.6, "mean_absolute_difference_in_changes_between_members_as_percent_of_their_mean_size": 39.5}, "DD-RSH-CAM against r²SCAN": {"on_each_member's_sign": {"agree": 3, "disagree": 0}, "on_each_pair's_order": {"agree": 2, "disagree": 0, "too_close_to_tell": 1}, "mean_difference": 0.923, "mean_absolute_difference_as_percent_of_the_mean_size": 88.2, "mean_absolute_difference_in_changes_between_members_as_percent_of_their_mean_size": 93.0}}}, {"quantity": "formation energy from the elements at 0 K, with the Fermi level in mid-gap, in eV", "methods_and_checks": ["The guest comes from its element at 0 K, and any atom that it replaces returns to its own, so no compound limits their chemical potentials. The Fermi level is in the middle of HSE06's gap, and each method has its own lowest charge there. The elements have r²SCAN's structures and magnetic orders in each method, but for weak moments and moves worth under 0.05 eV, and any change that r²SCAN found in a larger supercell is added in each. Unless it's noted otherwise, the r²SCAN and rev-vdW-DF2 values are VASP's, shifted by our DFT code's difference from it on single points in r²SCAN. The HSE06 value comes from the same code and supercells as its levels, with no dispersion forces. The rev-vdW-DF2 value comes from single points in VASP on r²SCAN's structures and spins, at each charge within 0.5 eV of the lowest in r²SCAN. HSE06's and rev-vdW-DF2's formation energies haven't been checked against measurements."], "members": [{"member": "La2O3 (Ia-3)", "note": "HSE06's value rests on elemental La, and a hybrid is poorly suited to a metal with partly filled d bands.", "r²SCAN": 4.36, "HSE06": 4.5, "rev-vdW-DF2": 3.98}, {"member": "La2O3 (P-3m1)", "note": "HSE06's value rests on elemental La, and a hybrid is poorly suited to a metal with partly filled d bands.", "r²SCAN": 3.32, "HSE06": 3.38, "rev-vdW-DF2": 3.07}, {"member": "LaAlO3 (R-3c)", "note": "HSE06's value rests on elemental La, and a hybrid is poorly suited to a metal with partly filled d bands. It has no larger supercell.", "r²SCAN": 4.44, "HSE06": 4.31, "rev-vdW-DF2": 4.1}], "agreement": {"margin": 0.1, "all methods": {"on_each_member's_sign": {"agree": 3, "disagree": 0}, "on_each_pair's_order": {"agree": 2, "disagree": 1}}, "HSE06 against r²SCAN": {"on_each_member's_sign": {"agree": 3, "disagree": 0}, "on_each_pair's_order": {"agree": 2, "disagree": 0, "too_close_to_tell": 1}, "mean_difference": 0.0233, "mean_absolute_difference_as_percent_of_the_mean_size": 2.7, "mean_absolute_difference_in_changes_between_members_as_percent_of_their_mean_size": 24.1}, "rev-vdW-DF2 against r²SCAN": {"on_each_member's_sign": {"agree": 3, "disagree": 0}, "on_each_pair's_order": {"agree": 2, "disagree": 0, "too_close_to_tell": 1}, "mean_difference": -0.323, "mean_absolute_difference_as_percent_of_the_mean_size": 8.0, "mean_absolute_difference_in_changes_between_members_as_percent_of_their_mean_size": 11.6}}}]}